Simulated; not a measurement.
{"material": "HfPd3", "space_group": "P6_3/mmc (194)", "method": "Plane-wave PAW DFT in our DFT code, on a perfect, fully ordered crystal, which may really be disordered, or stable only at another pressure or temperature. The main method, r²SCAN, relaxed it at 0 K within its space group, and searched its primitive cell for a lower electronic or magnetic state. Its Fermi surface is in r²SCAN, PBEsol, LAK (the meta-GGA of Lebeda, Aschebrock and Kümmel), HSE06 and r²SCAN with spin–orbit coupling, all from that structure and any moments, with no further search. Spin–orbit coupling is left out unless it's named. The interpolated bands were cut into sheets at a row of energies, for a thermal mean at 295 K, and Chambers's formula was summed over the electrons' semiclassical orbits on them, without magnetic breakdown. Except in any section on phonons, the scattering isn't calculated. Every state is assumed to have either the same mean free path λ or the same relaxation time, whose size then cancels from the weak-field Hall coefficient.", "definitions": "The Hall tensor R is that of E = (R B) × J, and is negative for electrons. Its mean is a third of its trace. The Hall density is 1/|eR|, from that mean, and counts the carriers only for a single round pocket. ρλ is the resistivity times an equal path, and its mean is that of the mean conductivity. The Hall mobility is the size of the mean R over the mean resistivity, so in an anisotropic metal it mixes directions. It's left out where the anisotropy is extreme, or puts it above the mobility for every choice of axes. The ballistic conductance is per area of the named plane. x lies along a, y in the plane of a and b, and z at right angles to both.", "tests": "Our tests, as shares of a Hall tensor's largest component (or of 0.5e-10 m³/C, if that is more), for assumed scattering: in the main method, finer meshes and sheets moved about 4,000 metals' tensors at 0 K by a median 0.3%, about one in 100 by over 10%, and the worst by 56%. Our own sum over the triangles stands in for the orbits where the usual sheets failed, where ρλ differs over tenfold between directions, or where the tensors at 0 and 295 K lie very far apart. In PBEsol, VASP with BoltzTraP2 repeated 131 cells of up to 8 atoms within a median 2.5% for equal paths and 5% for equal times, though a tenth were over about 20% off, and the worst 73%. The finer settings moved the mean transverse magnetoresistance at 100 T nm by a median 0.3% of itself and up to 20%, where it's over 0.001%. HSE06's k-mesh is twice as coarse as the others', and neither it nor the phonons' meshes were tested.", "lab_check": "Our Hall coefficients missed their lab check, which was fixed beforehand for equal paths. In 15 nonmagnetic compounds at room temperature, two of them silicides and none an aluminide, the main method's differed from the measured ones by a median 59%, with one sign wrong, and 5 of 14 elements' signs were wrong too. For equal times the compounds' differed by 57%, with no sign wrong. With the phonons' own scattering they differed by 39%, with no sign wrong, in the 14 that gave a value. Most of the measurements are of films or were read off figures, and three doubtful ones were left out. Other studies of three of our worst misses, which we looked for only afterwards, differ from those used by up to tenfold and lie nearer to ours, so these figures may overstate our errors up to twofold.", "series": ["The Hf–Pd system: Hall coefficients", "Crystals in P6_3/mmc with 6+6 Pd and 2+2 X in the primitive cell: Hall coefficients"], "doubts": ["Some of these results are doubtful; see the notes after them."], "with_the_phonons'_scattering": "Its phonons weren't calculated, so its stability is unchecked too.", "Hall_coefficient_at_295_K_for_assumed_scattering_1e-10_m3_C": {"r²SCAN": {"equal_mean_free_paths": {"field along a": -2.72, "field along c": 16.3, "mean": 3.62}, "equal_relaxation_times": {"field along a": 8.36, "field along c": 29.1, "mean": 15.3}}, "PBEsol": {"equal_mean_free_paths": {"field along a": -2.84, "field along c": 18.1, "mean": 4.15}, "equal_relaxation_times": {"field along a": 11.4, "field along c": 33.7, "mean": 18.8}}, "LAK": {"equal_mean_free_paths": {"field along a": -2.09, "field along c": 15.6, "mean": 3.8}, "equal_relaxation_times": {"field along a": 6.8, "field along c": 26.0, "mean": 13.2}}, "HSE06": {"equal_mean_free_paths": {"field along a": -3.02, "field along c": 15.7, "mean": 3.22}, "equal_relaxation_times": {"field along a": 5.86, "field along c": 26.6, "mean": 12.8}}, "r²SCAN with spin–orbit coupling": {"equal_mean_free_paths": {"field along a": -3.61, "field along c": 16.5, "mean": 3.11}, "equal_relaxation_times": {"field along a": 7.09, "field along c": 30.9, "mean": 15.0}}}, "its_mean_for_equal_paths": {"sign": "All 5 methods with a value have it positive, though they share that assumption.", "range_across_methods_1e-10_m3_C": 1.04, "as_percent_of_their_mean_size": 29.0}, "from_that_mean": {"r²SCAN": {"sign": "as of holes", "Hall_density_1e22_per_cm3": 1.72, "Hall_density_per_atom": 0.272, "Hall_mobility_for_each_nm_of_path_cm2_V_s": 0.981}, "PBEsol": {"sign": "as of holes", "Hall_density_1e22_per_cm3": 1.51, "Hall_density_per_atom": 0.237, "Hall_mobility_for_each_nm_of_path_cm2_V_s": 1.06}, "LAK": {"sign": "as of holes", "Hall_density_1e22_per_cm3": 1.64, "Hall_density_per_atom": 0.259, "Hall_mobility_for_each_nm_of_path_cm2_V_s": 1.08}, "HSE06": {"sign": "as of holes", "Hall_density_1e22_per_cm3": 1.94, "Hall_density_per_atom": 0.305, "Hall_mobility_for_each_nm_of_path_cm2_V_s": 0.874}, "r²SCAN with spin–orbit coupling": {"sign": "as of holes", "Hall_density_1e22_per_cm3": 2.01, "Hall_density_per_atom": 0.317, "Hall_mobility_for_each_nm_of_path_cm2_V_s": 0.8}}, "by_band_in_r²SCAN_for_equal_paths": {"about": "The bands near the Fermi level, upwards in energy, but for those with next to no part. Two that a screw axis sticks together on a face of the zone count as one.", "bands": [{"percent_of_the_conductivity": 6.2, "part_of_the_mean_Hall_coefficient_1e-10_m3_C": 2.5}, {"percent_of_the_conductivity": 45.6, "part_of_the_mean_Hall_coefficient_1e-10_m3_C": 9.84}, {"percent_of_the_conductivity": 48.2, "part_of_the_mean_Hall_coefficient_1e-10_m3_C": -8.72}]}, "magnetoresistance": {"about": "The rise of the resistivity in a field, in % and to no finer than 0.001, for equal paths. It depends only on the field times the path. A mean is over fields and currents along x, y and z. These values have no lab check.", "transverse_mean": {"r²SCAN": {"100 T nm": 0.81, "1000 T nm": 37.0}, "PBEsol": {"100 T nm": 0.82, "1000 T nm": 39.0}, "LAK": {"100 T nm": 0.82, "1000 T nm": 36.0}, "HSE06": {"100 T nm": 0.79, "1000 T nm": 36.0}, "r²SCAN with spin–orbit coupling": {"100 T nm": 0.81, "1000 T nm": 38.0}}, "longitudinal_mean": {"r²SCAN": {"100 T nm": 0.13, "1000 T nm": 3.3}, "PBEsol": {"100 T nm": 0.13, "1000 T nm": 3.2}, "LAK": {"100 T nm": 0.14, "1000 T nm": 3.7}, "HSE06": {"100 T nm": 0.12, "1000 T nm": 3.2}, "r²SCAN with spin–orbit coupling": {"100 T nm": 0.12, "1000 T nm": 2.9}}, "in_r²SCAN_at_100_T_nm": {"field along x": {"current along x": 0.18, "current along y": 0.64, "current along z": 1.1}, "field along y": {"current along x": 0.64, "current along y": 0.18, "current along z": 1.1}, "field along z": {"current along x": 0.69, "current along y": 0.69, "current along z": 0.026}}}, "Fermi_surface": {"r²SCAN": {"rho_lambda_1e-16_ohm_m2": {"along a": 45.4, "along c": 26.9, "mean": 36.9}, "mean_speed_1e5_m_s": 6.38, "ballistic_conductance_1e15_S_m2": {"(0001)": 0.259, "(10-10)": 0.184, "(11-20)": 0.18, "(10-11)": 0.194}}, "PBEsol": {"rho_lambda_1e-16_ohm_m2": {"along a": 48.7, "along c": 28.0, "mean": 39.0}, "mean_speed_1e5_m_s": 5.93, "ballistic_conductance_1e15_S_m2": {"(0001)": 0.247, "(10-10)": 0.172, "(11-20)": 0.169, "(10-11)": 0.183}}, "LAK": {"rho_lambda_1e-16_ohm_m2": {"along a": 43.3, "along c": 25.7, "mean": 35.3}, "mean_speed_1e5_m_s": 6.58, "ballistic_conductance_1e15_S_m2": {"(0001)": 0.272, "(10-10)": 0.193, "(11-20)": 0.189, "(10-11)": 0.202}}, "HSE06": {"rho_lambda_1e-16_ohm_m2": {"along a": 45.1, "along c": 27.0, "mean": 36.9}, "mean_speed_1e5_m_s": 7.31, "ballistic_conductance_1e15_S_m2": {"(0001)": 0.259, "(10-10)": 0.185, "(11-20)": 0.182, "(10-11)": 0.194}}, "r²SCAN with spin–orbit coupling": {"rho_lambda_1e-16_ohm_m2": {"along a": 47.5, "along c": 28.5, "mean": 38.9}, "mean_speed_1e5_m_s": 6.17, "ballistic_conductance_1e15_S_m2": {"(0001)": 0.245, "(10-10)": 0.175, "(11-20)": 0.172, "(10-11)": 0.185}}}, "at_0_K": {"Hall_coefficient_1e-10_m3_C": {"r²SCAN": {"equal_mean_free_paths": {"field along a": -3.61, "field along c": 14.3, "mean": 2.35}, "equal_relaxation_times": {"field along a": 8.21, "field along c": 28.8, "mean": 15.1}}}, "largest_change_of_a_component_with_finer_meshes_and_sheets_in_r²SCAN": {"equal_mean_free_paths": {"1e-10_m3_C": 0.014, "percent_of_the_largest_component": 0.1}, "equal_relaxation_times": {"1e-10_m3_C": 0.013, "percent_of_the_largest_component": 0.0}}}, "copper_calculated_likewise": {"Hall_coefficient_at_295_K_1e-10_m3_C": {"with_the_phonons'_scattering": {"r²SCAN": -0.399, "PBEsol": -0.389, "RPBE": -0.477}, "equal_mean_free_paths": {"r²SCAN": -0.357, "PBEsol": -0.358, "LAK": -0.35, "HSE06": -0.375}, "equal_relaxation_times": {"r²SCAN": -0.452, "PBEsol": -0.453, "LAK": -0.444, "HSE06": -0.472}}, "transverse_magnetoresistance_at_100_T_nm_percent": {"r²SCAN": 0.027, "PBEsol": 0.027, "LAK": 0.027, "HSE06": 0.028}}, "structure_in_r²SCAN": {"conventional_cell": {"lengths_A": [5.6206, 5.6206, 9.227], "angles_deg": [90.0, 90.0, 120.0]}, "primitive_vectors_A": [[5.6206, 0.0, 0.0], [-2.8103, 4.8676, 0.0], [0.0, 0.0, 9.227]], "fractional_sites": [["Hf", 0.0, 0.0, 0.0], ["Hf", 0.0, 0.0, 0.5], ["Hf", 0.3333, 0.6667, 0.25], ["Hf", 0.6667, 0.3333, 0.75], ["Pd", 0.5, 0.0, 0.0], ["Pd", 0.0, 0.5, 0.0], ["Pd", 0.5, 0.5, 0.0], ["Pd", 0.5, 0.0, 0.5], ["Pd", 0.0, 0.5, 0.5], ["Pd", 0.5, 0.5, 0.5], ["Pd", 0.8309, 0.6618, 0.25], ["Pd", 0.3382, 0.1691, 0.25], ["Pd", 0.8309, 0.1691, 0.25], ["Pd", 0.1691, 0.3382, 0.75], ["Pd", 0.6618, 0.8309, 0.75], ["Pd", 0.1691, 0.8309, 0.75]]}, "notes_on_the_results": {"doubts": ["For a field along at least one axis, the Hall coefficient's sign depends on the scattering.", "In r²SCAN its bands' parts of the mean Hall coefficient for equal paths nearly cancel, so unequal scattering could change even its sign."]}, "run_times": ["r²SCAN relaxation of the crystal, with a search for lower electronic states, in our DFT code (16 atoms): 92 s on 32 vCPUs (AMD EPYC).", "r²SCAN Fermi sheets at 295 K, with their orbits in a magnetic field, in our DFT code (16 atoms): 50 s on 16 vCPUs (Intel Xeon).", "r²SCAN Fermi sheets at 0 K, with their orbits in a magnetic field, in our DFT code, 2 runs (16 atoms): 24 to 96 s each on 16 vCPUs (AMD EPYC, Intel Xeon).", "PBEsol Fermi sheets at 295 K, with their orbits in a magnetic field, in our DFT code (16 atoms): 46 s on 16 vCPUs (Intel Xeon).", "LAK Fermi sheets at 295 K, with their orbits in a magnetic field, in our DFT code (16 atoms): 70 s on 16 vCPUs (Intel Xeon).", "HSE06 Fermi sheets at 295 K, with their orbits in a magnetic field, in our DFT code (16 atoms): 239 s on 16 vCPUs (Intel Xeon).", "r²SCAN with spin–orbit coupling Fermi sheets at 295 K, with their orbits in a magnetic field, in our DFT code (16 atoms): 178 s on 16 vCPUs (Intel Xeon)."]}